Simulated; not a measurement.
{"formula": "PtGa2", "space_group": "Fm-3m", "property": "electron–phonon coupling and superconductivity", "method": {"name": "Harmonic phonons and their coupling to the electrons by linear response in r²SCAN, without spin–orbit coupling, and then the isotropic Eliashberg equations, with an assumed μ* of 0.13, the conventional value (arXiv:cond-mat/9604124), which we take at the phonons' root mean square energy", "program": "dft", "known_error": "In our tests on 39 superconductors it gave 0.3 to 5.5 times the measured transition temperature, and typically 1.3 times, on 20 its λ was typically 1.5 times the value inferred from experiment, and a few metals that hardly superconduct, or don't, got transitions of up to 12 K."}, "notes": ["The mesh of phonons stands for a supercell 13 Å wide. The electrons' smearing of 0.4 eV, with which the phonons were calculated, can hide a weak charge-density wave. For the sums over the Fermi surface, the phonons and their coupling were interpolated onto a much denser mesh.", "Spin–orbit coupling is left out, which may matter with Pt.", "Our own script gets the gap at 0 K, which is Δ and not 2Δ, from the isotropic transition by Mitrović's fit, the coherence length from that gap, and the penetration depth from λ and the plasma energy, as means over directions for a crystal without defects."], "structure": {"cell": {"a": 5.935}, "sites": [["Pt", "4a", 0, 0, 0], ["Ga", "8c", 0.25, 0.25, 0.25]], "relaxed_in": "r²SCAN", "starting_structure": "a measured one from the Crystallography Open Database"}, "values": {"electron_phonon_coupling_lambda": 0.69, "lambda_by_the_element_that_moves": {"Pt": 0.35, "Ga": 0.33}, "three_lowest_branches_share_of_lambda_percent": 67, "most_strongly_coupled_share_of_the_zone_that_gives_half_of_lambda_percent": 40, "superconducting_temperature_K": 2.2, "superconducting_temperature_at_other_mu_star_K": {"0.10": 3.1, "0.16": 1.5}, "superconducting_temperature_anisotropic_K": 2.3, "superconducting_temperature_by_mcmillans_formula_K": 2.6, "superconducting_temperature_by_allen_and_dynes_formula_K": 2.7, "superconducting_gap_meV": 0.35, "gap_spread_percent": 20, "london_penetration_depth_nm": 30, "coherence_length_nm": 410, "sommerfeld_coefficient_with_phonon_enhancement_mJ_per_K2_per_mol_of_formula_units": 4.2, "states_of_both_spins_at_fermi_level_per_eV_per_atom": 0.36, "plasma_energy_eV": 8.5, "root_mean_square_fermi_speed_1e6_m_per_s": 1.16, "coupling_weighted_logarithmic_mean_phonon_energy_meV": 8.9, "coupling_weighted_root_mean_square_phonon_energy_meV": 13, "lambda_times_mean_square_phonon_energy_meV2": 120, "phonon_energy_below_which_half_of_lambda_lies_meV": 7.4, "highest_phonon_energy_meV": 25}, "measured": ["Measured: superconducting temperature 1.8 K (CaF2 type)."], "ground_state": {"method": "r²SCAN", "program": "dft", "energy_above_hull_meV_per_atom": 0, "magnetic_order": "none"}, "notes_on_the_results": {"notes": ["The anisotropic transition temperature is from equations that let the gap vary over the Fermi surface, and follow the density of states away from the Fermi level. At a quarter of that temperature, the middle 90% of the states at the Fermi level have gaps of 0.32 to 0.39 meV, a spread of 20% of their mean.", "With an eighth of the points on the mesh for the Fermi surface, λ comes out within 1%, and the transition within 0.1 K. The full mesh's density of states is within 3% of the converged one. The phonons' own mesh wasn't refined. The phonons were calculated directly at none of the wavevectors that would double the primitive cell, so an instability there could be missed. Correcting the interpolated phonons on a finer mesh of k-points moves λ by 15%, so it is rougher than usual."]}, "run_times": {"this_property": ["r²SCAN single point (3 atoms, 6×6×6 k-mesh): 6 s on 4 vCPUs (Intel Xeon Platinum 8259CL).", "r²SCAN relaxation, 2 runs (3 atoms, 4 steps): 8 s (9×9×9 k-mesh) and 13 s (16×16×16 k-mesh) on 4 vCPUs.", "r²SCAN DFPT electron–phonon coupling with its ground state, Boltzmann resistivity and Eliashberg equations (3 atoms, 9×9×9 k-mesh, 3×3×3 q-mesh, 24×24×24 fine k- and q-mesh): 4.0 min on 16 vCPUs (AMD EPYC).", "Together these used 66 vCPU-minutes."]}}